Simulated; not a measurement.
{"property": "migration barrier of a dopant or an impurity", "host": "In2O3", "host_structure": "bixbyite", "guest": "Mo", "defect": "interstitial Mo", "charge": 6, "unpaired_electrons": 0, "choice_of_charge": "A rough first look in r²SCAN tried the charges +6, +5, +4, +3 and +2, and set aside +2, for which it had no lowest form that held its carriers. This one was taken as the lowest of the rest over part of the gap. It needn't be the stable one at a given Fermi level.", "definition": "The highest point of the lowest path that was found on which the guest can travel without end in at least one direction, counted from the defect's lowest form (a form is a relaxed local minimum), at a fixed charge and spin. As for diffusion in equilibrium, the path needn't pass through that form, though a guest that starts there has to get out of it first. The guest may take a host atom's site while that atom stays beside it (within 3.3 Å for the lowest form, unless the path has a lower one, and about 4.7 Å on the way, or 0.3 Å more in the larger cell). It leaves out the energy to form the defect, and any trapping at others.", "method": "Plane-wave PAW DFT in our DFT code, on the host's r²SCAN lattice, with the supercell fixed and all atoms free. Forms were relaxed from many starts and joined by climbing-image elastic bands, in r²SCAN at 420 eV, in 80 sites with one mean-value k-point. The search then went on from its low forms and hops in 320 sites with one mean-value k-point. In all it took 191 relaxations and 111 bands in r²SCAN. r²SCAN's barrier is from single points on the deciding structures, at 520 eV with 2×2×2 k-points. HSE06's adds to each of those the change from r²SCAN to HSE06 in the 80-site cell, where both relaxed the forms and the bands. HSE06 had no search of its own. The barrier has no spin polarisation. Single points at 420 eV, with the searches' k-points, then tested the lowest form and the highest saddle against r²SCAN's triplet and, if that lay under 2.5 eV above, against a start with opposite spins. Warnings about magnetism can come from those. A charged cell has a uniform background, and no correction, which would nearly cancel in a barrier. There is no zero-point, thermal, spin–orbit or added dispersion term.", "known_errors": "Against measured barriers of interstitials, r²SCAN missed 13 in covalent semiconductors, mostly silicon, by 0.11 eV on average (at worst 0.75 too low); 5 of H, Li and He in TiO₂, SnO₂ and In₂O₃ by 0.42 eV on average (at worst 1.15 too low); and 10 loosely measured ones, most in nitrides, by 0.43 eV on average (at worst 1.15 too low). HSE06 did about as well. None was of a halogen or in HfO₂, ZrO₂ or Al₂O₃, and a measured barrier can include trapping or be along a harder direction. The search can miss a lower form or path. A second one, with other random starts and twice the effort, moved 3 of 97 barriers by over 0.1 eV. VASP, on the same structures, came within 0.02 eV of 18 r²SCAN barriers of closed-shell defects in hosts with a gap, on average, and 0.11 at worst.", "doubts": ["Some of these results are doubtful; see the notes after them."], "migration_barrier_eV": {"r2SCAN": 2.4, "HSE06": 2.2}, "r2SCAN_barrier_is_for_travel": "in all three dimensions", "directions": {"about": "These are r²SCAN's as relaxed, and those by extent count from form A. Directions and planes are in the conventional cell, and stand for their equivalents, which together may span more dimensions than one path does. All but the lowest had a lighter search, and so are upper bounds.", "r2SCAN_barriers_by_extent_of_travel_eV": {"in all three dimensions": 2.4}}, "path": {"about": "Structures and energies here are r²SCAN's as relaxed, before the final single points, and energies count from form A. A letter stands for all of a form's copies by symmetry, and a hop may be taken either way. Up to five of the lowest forms are listed, with those on the path. Other atoms than those named may lie well off their sites.", "forms": {"A": {"r2SCAN_energy_eV": 0.0, "is": "Mo on a site of In, with a displaced In atom 4.0 Å from it. Nearest to the guest are 6 O at 1.82 to 2.23 Å."}, "B": {"r2SCAN_energy_eV": 0.02, "is": "Mo on a site of In, with a displaced In atom 3.9 Å from it. Nearest to the guest are 4 O at 1.81 to 1.90 Å and 2 O at 2.16 to 2.17 Å."}, "C": {"r2SCAN_energy_eV": 0.24, "is": "Mo on a site of In, with a displaced In atom 3.9 Å from it. Nearest to the guest are 4 O at 1.81 to 1.90 Å and 2 O at 2.13 to 2.20 Å."}, "D": {"r2SCAN_energy_eV": 0.54, "is": "Mo between the sites, with a displaced In atom 3.1 Å from it. Nearest to the guest are 5 O at 1.76 to 1.92 Å."}, "E": {"r2SCAN_energy_eV": 0.64, "is": "Mo between the sites. Nearest to the guest are 3 O at 1.80 Å and 3 O at 2.13 to 2.14 Å."}, "F": {"r2SCAN_energy_eV": 0.83, "is": "Mo 0.5 Å from a site of In, with a displaced In atom 2.8 Å from it. Nearest to the guest are 3 O at 1.79 Å and 3 O at 2.14 Å."}, "G": {"r2SCAN_energy_eV": 1.48, "is": "Mo 0.7 Å from a site of In, with a displaced In atom 4.9 Å from it. Nearest to the guest are 5 O at 1.85 to 1.99 Å and 1 O at 2.23 Å."}, "H": {"r2SCAN_energy_eV": 1.58, "is": "Mo 0.8 Å from a site of In, with a displaced In atom 3.4 Å from it. Nearest to the guest are 6 O at 1.82 to 2.20 Å."}, "I": {"r2SCAN_energy_eV": 1.66, "is": "Mo 0.3 Å from a site of In, with a displaced In atom 3.1 Å from it. Nearest to the guest are 6 O at 1.88 to 1.97 Å."}, "J": {"r2SCAN_energy_eV": 1.73, "is": "Mo between the sites, with a displaced In atom 3.2 Å from it. Nearest to the guest are 5 O at 1.78 to 1.91 Å."}, "K": {"r2SCAN_energy_eV": 2.22, "is": "Mo between the sites, with a displaced In atom 3.0 Å from it. Nearest to the guest are 5 O at 1.75 to 2.03 Å."}}, "hops": [{"hop": 1, "between": ["E", "D"], "largest_moves": "Mo by 0.8 Å and O by 0.8 Å", "r2SCAN_energies_along_it_eV": [0.64, 0.8, 1.35, 0.78, 0.54]}, {"hop": 2, "between": ["E", "K"], "largest_moves": "In by 1.6 Å, Mo by 1.3 Å and In by 1.1 Å", "r2SCAN_energies_along_it_eV": [0.64, 0.79, 1.04, 1.19, 1.81, 2.25, 2.4, 2.22], "is_the_highest": true}, {"hop": 3, "between": ["H", "K"], "largest_moves": "In by 1.2 Å, In by 1.0 Å and Mo by 0.7 Å", "r2SCAN_energies_along_it_eV": [1.58, 1.74, 2.03, 2.22, 2.31, 2.28, 2.22]}, {"hop": 4, "between": ["G", "H"], "largest_moves": "In by 1.1 Å", "r2SCAN_energies_along_it_eV": [1.48, 1.6, 1.66, 1.61, 1.58]}, {"hop": 5, "between": ["A", "G"], "largest_moves": "O by 1.4 Å and Mo by 0.7 Å", "r2SCAN_energies_along_it_eV": [0.0, 0.16, 0.58, 1.43, 2.03, 1.74, 1.52, 1.48]}, {"hop": 6, "between": ["A", "C"], "largest_moves": "In by 1.3 Å and In by 1.3 Å", "r2SCAN_energies_along_it_eV": [0.0, 0.03, 0.07, 0.1, 0.15, 0.24]}, {"hop": 7, "between": ["B", "C"], "largest_moves": "O by 0.5 Å and In by 0.5 Å", "r2SCAN_energies_along_it_eV": [0.02, 0.04, 0.09, 0.15, 0.19, 0.22, 0.23, 0.24, 0.24]}, {"hop": 8, "between": ["B", "B"], "largest_moves": "In by 3.8 Å, In by 1.3 Å and In by 1.3 Å", "r2SCAN_energies_along_it_eV": [0.02, 0.36, 0.81, 2.1, 2.27, 2.38, 2.28, 2.16, 0.86, 0.37, 0.02]}], "a_sequence_of_hops_that_repeats": [1, 2, 3, 4, 5, 6, 7, 8, 7, 6, 5, 4, 3, 2, 1], "at_the_highest_saddle": "Nearest to the guest are 5 O at 1.76 to 2.11 Å."}, "r2SCAN_as_relaxed_by_sites_in_the_supercell_eV": {"80": 2.68, "320": 2.4, "80, for the larger cell's form and saddle": 2.96}, "structures": {"about": "The cells are the host's r²SCAN ones. The atoms are those within 4.5 Å of the guest, in Å from it, as r²SCAN relaxed them. The saddle needn't lie beside the lowest form.", "space_group": "Ia-3 (206)", "conventional_cell_ang": [[10.157, 0.0, 0.0], [0.0, 10.157, 0.0], [0.0, 0.0, 10.157]], "supercell_ang": [[-10.157, 10.157, 10.157], [10.157, -10.157, 10.157], [10.157, 10.157, -10.157]], "lowest_form": ["Mo 0.00 0.00 0.00", "O -0.53 1.30 -1.15", "O 1.36 0.87 0.82", "O 1.26 -1.11 -0.80", "O -0.72 -1.39 1.14", "O -1.20 1.11 1.33", "O -1.27 -1.10 -1.46", "In -2.26 -0.31 2.54", "In 0.26 2.61 2.23", "In 0.24 -2.59 -2.27", "In -2.33 2.55 0.04", "In -2.31 0.34 -2.67", "In -2.77 -2.20 -0.52", "O -3.49 1.09 -1.00", "In 2.83 -2.60 -0.01", "O -3.61 -1.02 0.94", "In 2.87 2.59 -0.06", "O 1.17 -3.47 1.34", "In 2.94 0.33 2.59", "In 0.36 2.57 -2.97", "In 2.90 -0.31 -2.66", "O 1.37 3.46 -1.37", "In -1.01 -3.67 1.15", "In 0.54 -2.43 3.13", "O -0.97 -3.85 -0.95", "O -0.92 3.90 0.93", "O 1.42 1.53 3.60", "O 3.73 -1.23 1.39", "O 3.76 1.18 -1.44", "O 1.41 -1.55 -3.65", "O -0.84 -1.11 4.01", "O -0.89 1.12 -4.02", "O 1.87 1.20 -3.71", "O 2.02 -1.15 3.77", "O 1.83 3.79 1.37"], "highest_saddle": ["Mo 0.00 0.00 0.00", "O -0.25 1.67 -0.52", "O -0.81 -0.02 1.60", "O -0.42 -1.69 -0.64", "O 1.65 -0.26 -1.01", "O 1.57 -0.14 1.40", "O -2.46 0.05 -0.63", "In -2.38 -1.59 0.84", "In 2.68 1.41 0.57", "In 0.71 -1.32 -2.69", "In 0.54 -1.48 2.88", "In -1.95 1.54 -2.15", "O -0.90 0.03 -3.19", "O -0.96 -2.72 1.92", "In 3.14 -1.57 0.45", "O 1.81 -2.79 1.56", "O 2.40 2.60 -1.06", "In -2.01 0.98 3.26", "O -3.42 -0.26 2.02", "O 1.96 2.88 1.94", "In 3.22 0.97 -2.29", "In 0.35 -4.00 0.65", "O 1.89 0.13 -3.72", "O -2.78 2.46 1.94", "O -0.45 2.79 -3.13", "O 4.22 0.21 -0.33", "In -4.01 1.28 0.54", "O -3.14 2.78 -0.84", "O -0.50 -0.31 4.25", "In 0.75 3.85 -1.76", "O -3.27 -2.81 -0.53", "In -1.93 3.88 0.57"]}, "notes_on_the_results": {"doubts": ["r²SCAN's barrier changed by -0.56 eV from the smaller supercell to the larger, so it may not be converged in the cell's size.", "In r²SCAN another form that isn't compact lies up to 0.7 eV below the one that the barrier counts from. It isn't the zero here, so the barrier may be too low by that much, or the defect may break up before it travels.", "The lowest form's or the saddle's largest moves, in the smaller cell and then in HSE06, add up to over 0.8 Å, so HSE06's value is less sure."]}, "warnings_in_any_run_including_those_set_aside": {"cutoff_below_recommended": "The cutoff of 420 eV is below the recommended 500 eV.", "changed_orbitals": "An atom's p, d or f electrons moved to other orbitals or atoms between two SCF runs.", "neb_end_point": "The first end point is at least 0.111 eV higher than another geometry on the same side of the energy maximum, so the barrier from this end point is underestimated.", "barrier_in_doubt": "The path is highest at an end point, so it has no barrier, to the accuracy of force_tolerance.", "lost_moment": "An atom or the cell lost its initial magnetic moment.", "no_starting_moments": "The calculation may have missed a lower-energy magnetic state."}, "run_times": ["a first look at one charge, with several r²SCAN relaxations side by side, in our DFT code (81 atoms): 327 s on 16 vCPUs (AMD EPYC).", "a stretch of the search, which is many r²SCAN relaxations and elastic bands, in our DFT code, 3 runs (81 atoms): 1,134 to 6,387 s each on 16 vCPUs (AMD EPYC).", "r²SCAN single point, in our DFT code, 2 runs (81 atoms): 21 to 23 s each on 16 vCPUs (AMD EPYC).", "a stretch of the search, which is many r²SCAN relaxations and elastic bands, in our DFT code, 4 runs (321 atoms): 3,977 to 7,134 s each on 32 vCPUs (AMD EPYC).", "r²SCAN single point, at the higher cutoff and on the finer mesh, in our DFT code, 7 runs (321 atoms): 579 to 853 s each on 16 vCPUs (AMD EPYC).", "relaxations in r²SCAN and then in HSE06, in our DFT code, 2 runs (81 atoms): 87 to 103 s each on 16 vCPUs (AMD EPYC).", "elastic bands in r²SCAN and then in HSE06, with their ends' relaxations, in our DFT code, 5 runs (81 atoms): 333 to 581 s each on 16 vCPUs (AMD EPYC).", "HSE06 single point, in our DFT code (81 atoms): 49 s on 16 vCPUs (AMD EPYC).", "r²SCAN single points that test a closed shell against spin-polarised states, in our DFT code (321 atoms): 614 s on 32 vCPUs (AMD EPYC).", "r²SCAN and HSE06 single points that test a closed shell against spin-polarised states, in our DFT code, 2 runs (81 atoms): 288 to 330 s each on 16 vCPUs (AMD EPYC)."]}